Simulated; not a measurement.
{"step": "Mo(Cp)* → Mo(cyclo[CCHCHCHCH])* + H*", "abbreviations": {"Cp": "cyclopentadienyl, C5H5"}, "face": "Mo₅Si₃(110)", "about": "Part of a network of reactions for the thermal atomic layer deposition of Mo5Si3 on itself. The slab was cut from the crystal at rev-vdW-DF2's lattice (a = 9.661, c = 4.905 Å), and is 6.8 Å thick, with its lowest 39% of atoms held and Si outermost. In rev-vdW-DF2 it had the lowest surface energy of 18 endings of 3 low-index faces that aren't polar, each in its smallest cell, at chemical potentials midway between those of the film's equilibria with its two neighbouring solids. In rev-vdW-DF2's tests of this slab with Cl, CO and an adatom, a finer k-mesh than the energies' moved an energy of adsorption by up to 0.01 eV (0.7%), a wider cell (where the site was the same) by 0.010 eV (0.5%), and more held layers by 0.11 eV (5.8%), where the percentages are of those energies' mean size.", "method": "Plane-wave PAW DFT in our DFT code. rev-vdW-DF2 made the structures and vibrations, from starts that learned potentials proposed, and r²SCAN+rVV10, optB88-vdW and RPBE are single points on those structures. optB88-vdW is close kin to rev-vdW-DF2, so their agreement shows little, and RPBE has no dispersion, so it binds large fragments too weakly. A star marks what is adsorbed. Each fragment is alone in its cell on a clean face, where a film that grows is crowded and rough. Energies are electronic, with no zero-point energy unless they say so. The slab is Mo30Si24, with its lowest 21 atoms held, in a cell of 1.01 nm² by 25 Å, with a dipole correction. Its k-mesh is 2×2 shifted for structures and 3×3 for energies, which are extrapolated from a Gaussian smearing of 0.2 eV. Each energy had a search for lower electronic states. rev-vdW-DF2's also tested for a magnet, and the other methods have spin only where it found one. Wavenumbers are with the slab held still, so by the reduced mass the stretch of a bond to one of its atoms is too low, by up to about half where that atom is much the lighter. Reactants and products are each at their lowest found, and apart, from runs that aren't among those timed here. Atoms count as bonded within 1.22 times the sum of their covalent radii plus 0.1 Å, and hollows of different stacking aren't told apart.", "search": "The learned potential PET-MAD began 18 scans and 40 guesses with the bonds half made, and refined the lowest, which it also tried at 24 other places. Another learned potential climbed from 32 copies of the lowest tops. DFT tried 3 of the lowest paths, and a lower one may exist. Moves between sites and conformers are taken to be faster than the step. One calculator jumped between all these structures, which is the likely cause of any warning on its trajectory's energy.", "known_errors": ["Against 15 barriers of small molecules on Ru, Rh, Ir and NiAl, derived from measurements (three are those of functionals that match molecular beams, one of them RPBE), the mean absolute error was 0.41 eV (46% of the mean size) in rev-vdW-DF2, 0.50 (55%) in r²SCAN+rVV10, 0.35 (39%) in optB88-vdW and 0.16 (18%) in RPBE. On average rev-vdW-DF2 put the 7 from the gas 0.56 eV (77%) too low, the 5 splittings on the surface 0.29 eV (31%) too low and the 3 recombinations 0.28 eV (22%) too high. In rev-vdW-DF2, 29 differences between them of over 0.2 eV (0.87 on average) were 58% off, and 86% had the right sign. So rev-vdW-DF2 missed our pass mark (0.2 eV and 25%, with differences under 50% off and 85% right in sign). RPBE met it. Trends between faces are barely tested. No measured case had a halogen, a precursor or a large ligand, or was on Mo or a silicide.", "In all 26 whole reactions that were checked against tabulated enthalpies (of metal halides, carbonyls and RuO₄), all four methods put the way from the gaseous precursor to the film too far uphill, by a mean 1.6 to 1.9 eV a molecule (47% to 57% of the mean size). Their spread doesn't show this error, and how it's shared among the steps is unknown.", "A random 162 steps were searched again on PET-MAD alone, about three times as hard and from another seed. In rev-vdW-DF2 its top was over 0.1 eV lower (about 14% of a typical barrier) in 24, and that much higher in 11. Only 10 of the lower ones were converged saddles that lead to the products, and those were at most 0.5 eV lower.", "As a test of the program alone, VASP made r²SCAN+rVV10 single points on the same structures for 1099 steps of smaller fragments without spin. Its barriers differed from our DFT code's by a mean 0.004 eV (0.6% of their mean size), and by at most 0.03."], "outcome": "The top is a saddle that was converged on DFT's forces, with a negative curvature along its mode. DFT relaxations from its two sides gave the structures before and after it. Those could stop at 0.05 eV/Å, so either may be a shelf and no true minimum.", "top_above_the_reactants_eV": {"rev-vdW-DF2": 1.45, "r²SCAN+rVV10": 1.54, "optB88-vdW": 1.56, "RPBE": 1.68, "range": "0.23 eV, 15% of their mean size (0.11 eV without RPBE)"}, "reaction_energy_eV": {"rev-vdW-DF2": 0.58, "r²SCAN+rVV10": 0.58, "optB88-vdW": 0.66, "RPBE": 0.93, "range": "0.35 eV, 51% of their mean size (0.08 eV without RPBE)", "signs": "agree"}, "rates": {"about": "By transition-state theory, at kT/h over the highest in free energy of the top and the two sides, with no tunnelling, diffusion or count of equivalent paths. Where two fragments meet, a constant is per site, and is to be multiplied by both coverages. The adsorbate's atoms vibrate harmonically on a rigid slab, with imaginary modes and those under 50 cm⁻¹ raised to that, which understates the entropy of what is loosely bound.", "°C": [200, 300, 400], "forward": {"rev-vdW-DF2_zero_point_change_to_the_top_eV": -0.17, "rev-vdW-DF2_prefactor_over_the_top_at_300_°C_per_s": "1.1e+12", "log10_rate_constant_per_s": {"rev-vdW-DF2": [-1.6, 0.8, 2.5], "r²SCAN+rVV10": [-2.6, 0.0, 1.8], "optB88-vdW": [-2.8, -0.2, 1.7], "RPBE": [-4.1, -1.2, 0.8], "range": [2.5, 2.0, 1.7], "range_without_RPBE": [1.2, 1.0, 0.8]}}, "backward": {"rev-vdW-DF2_zero_point_change_to_the_top_eV": -0.02, "rev-vdW-DF2_prefactor_over_the_top_at_300_°C_per_s": "7.4e+12", "log10_rate_constant_per_s": {"rev-vdW-DF2": [3.8, 5.4, 6.6], "r²SCAN+rVV10": [2.8, 4.6, 5.9], "optB88-vdW": [3.4, 5.1, 6.3], "RPBE": [5.1, 6.5, 7.4], "range": [2.3, 1.9, 1.5], "range_without_RPBE": [1.0, 0.8, 0.7]}}}, "in_rev-vdW-DF2": {"apart": {"Mo(Cp)*": "Mo to 3 Mo and 3 Si", "Mo(cyclo[CCHCHCHCH])*": "Mo to 3 Mo and 3 Si; C to 2 Mo; C to 1 Mo", "H*": "H to 2 Mo"}, "along_the_path": {"before": {"eV_against_the_top_on_the_structures_mesh": -1.38, "parting_C2–H3_Å": 1.09, "bonded": "Mo to 3 Mo and 3 Si"}, "top": {"eV_against_the_top_on_the_structures_mesh": 0.0, "parting_C2–H3_Å": 1.54, "bonded": "Mo to 3 Mo and 3 Si; C to 1 Mo; H to 2 Mo"}, "after": {"eV_against_the_top_on_the_structures_mesh": -0.17, "parting_C2–H3_Å": 2.04, "bonded": "Mo to 3 Mo and 3 Si; C to 1 Mo; H to 2 Mo"}}, "at_the_top": {"bonds_to_the_slab_Å": {"Mo1–Si(s)": [2.44, 2.45, 2.48], "Mo1–Mo(s)": [2.84, 2.97, 3.18], "C2–Mo(s)": [2.31], "H3–Mo(s)": [1.83, 2.1]}, "own_bonds_Å": {"Mo1–C2": 2.14, "Mo1–C4": 2.29, "C2–C4": 1.46, "Mo1–C6": 2.4, "C4–C6": 1.42, "Mo1–C8": 2.38, "C6–C8": 1.42, "Mo1–C10": 2.26, "C2–C10": 1.46, "C8–C10": 1.42}, "bader_charge_e": -0.15, "bader_charges_e": {"Mo1": 0.59, "C2": -0.36, "C4": -0.11, "C6": -0.12, "C8": -0.13, "C10": -0.14}, "work_function_eV": {"clean": 4.92, "with_it": 4.27}, "d_band_centre_of_the_bonded_atoms_when_clean_eV": -0.34, "largest_move_of_a_slab_atom_Å": 0.38, "wavenumbers_cm-1": "866i 99 119 164 186 211 227 304 372 451 575 650 723 777 796 799 824 859 877 977 1019 1041 1085 1152 1252 1314 1379 1383 1497 3085 3126 3136 3145", "structure_Å": "Mo1 0.00 0.00 0.86; C2 -1.92 0.65 1.54; H3 -3.11 0.57 0.57; C4 -0.99 1.35 2.43; H5 -0.86 2.43 2.47; C6 -0.28 0.40 3.21; H7 0.51 0.62 3.92; C8 -0.80 -0.90 2.91; H9 -0.47 -1.83 3.35; C10 -1.83 -0.75 1.95; H11 -2.45 -1.55 1.55; Mo(s) 0.60 0.56 -2.00; Si(s) -1.00 -1.29 -0.95; Mo(s) -1.99 1.34 -0.66; Mo(s) 1.71 -1.92 -1.02; Si(s) 2.30 0.52 0.11; Si(s) 0.56 2.23 0.02; Mo(s) -3.83 -0.57 -1.04"}}, "run_times": ["a search for a fragment's poses with the learned potential PET-MAD (65 atoms): 369 s on 16 vCPUs (Intel Xeon).", "a search for a step's saddles with the learned potential PET-MAD (65 atoms): 1,132 s on 16 vCPUs (Intel Xeon).", "rev-vdW-DF2 search for a saddle and its ends in our DFT code, with the learned potential PET-MAD choosing the steps, 2 runs (65 atoms): 369 to 944 s each on 16 vCPUs (AMD EPYC, Intel Xeon).", "rev-vdW-DF2 relaxation of a slab in our DFT code (54 atoms): 20 s on 16 vCPUs (AMD EPYC).", "rev-vdW-DF2 single point on a slab in our DFT code, with a search for lower electronic states, 3 runs (54 to 65 atoms): 17 to 221 s each on 16 vCPUs (AMD EPYC, Intel Xeon).", "r²SCAN+rVV10 single point on a slab in our DFT code, with a search for lower electronic states, 2 runs (54 to 65 atoms): 51 to 83 s each on 16 vCPUs (AMD EPYC, Intel Xeon).", "optB88-vdW single point on a slab in our DFT code, with a search for lower electronic states, 2 runs (54 to 65 atoms): 41 to 45 s each on 16 vCPUs (AMD EPYC, Intel Xeon).", "RPBE single point on a slab in our DFT code, with a search for lower electronic states, 2 runs (54 to 65 atoms): 29 to 41 s each on 16 vCPUs (AMD EPYC, Intel Xeon).", "searches for saddles and their ends with a learned potential, and not DFT (65 atoms): 22 s on one shared H100.", "rev-vdW-DF2 force constants of an adsorbate by finite differences in our DFT code, 2 runs (65 atoms): 323 to 553 s each on 16 vCPUs (AMD EPYC)."]}